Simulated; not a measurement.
{"property": "adsorption energy", "adsorbate": "GaEt3", "adsorbate_name": "triethylgallium", "adsorbate_formula": "C6H15Ga", "surface": "bare bixbyite Y₂O₃(111)", "series": ["Adsorption of GaEt3 on bare oxides, changing the oxide", "Adsorption of GaEt3 on bixbyite Y₂O₃(111), changing how the surface is ended"], "definition": "The energy of the slab with one adsorbate, less those of the relaxed clean slab and the free adsorbate, so that a negative one means binding. It has no zero-point, thermal or spin–orbit term.", "method": "Plane-wave PAW DFT, with a dipole correction and Gaussian smearing of 0.01 eV, extrapolated to none. r²SCAN+rVV10 relaxed the slabs at a cutoff of 570 eV with the Γ point. rev-vdW-DF2, RPBE-D3, HSE06-D3 and ωB97M-V are self-consistent single points on those structures, at 510 eV (570 for ωB97M-V). D3 is the dftd3 library's, with zero damping for RPBE and Becke–Johnson damping for HSE06. The free adsorbate is in a box, at Γ, relaxed from a conformer that the learned potential OrbMol chose. The DFT code's cutoffs are the middle of a smooth edge, and its single points have its search for lower electronic states. The slab's runs have no spin, and that with the adsorbate was tested for a magnetic state.", "slab": "The slab was cut from the bulk crystal, with 3 trilayers, of which the lowest is held. Its back is bare and relaxed. Its cell has 72 O and 48 Y, and one adsorbate on one side, which is 0.52 per nm².", "search": "The learned potential PET-MAD with D3 and another learned potential proposed poses from 240 starts and 48 further moves. DFT took a few steps in 10 trials, and went on to relax 3. The search was for the whole molecule, and didn't look for its reactions, whose products may lie much lower. Starts were put in contact, so a barrier may lie between the gas and a structure here.", "known_errors": "Against 25 measured energies of small molecules on bare MgO, TiO₂ and ZnO, r²SCAN+rVV10 passed our check. It missed them by 0.12 eV on average (20% of their mean), always binding too strongly, and changes between like cases by 0.08 eV (23%). The other methods' errors in the energies were 9% in rev-vdW-DF2, 17% in RPBE-D3, 24% in HSE06-D3 and 19% in ωB97M-V. None of those adsorbates had Ga, so this case counts as unchecked. In 76 adsorptions of molecules on silicon and, less often, its oxide and nitride, mostly weak ones, the mean differences from our values corrected to CCSD(T) were 8% (0.05 eV) for r²SCAN+rVV10, 10% for rev-vdW-DF2, 12% for ωB97M-V, 15% for RPBE-D3 and 17% for HSE06-D3. In 70 random cases, two searches that were at least as thorough as this one differed by over 0.05 eV in five (by up to 1.2 eV, or about 50%), and in a sixth only one of them found a minimum with the molecule whole. So a lower structure is missed in a few per cent or more. In 25 cases, 1.3 to 2 times the area moved the energy by 0.02 eV on average (1%), and 0.19 at most. In 27 cases on nine crystalline faces, a slab half as thick again moved it by 0.01 eV on average (1%) and 0.08 at most, but on rutile TiO₂(110) the thickness moved it by up to 0.3 eV (12%).", "adsorption_energy_eV": {"r²SCAN+rVV10": -2.51, "rev-vdW-DF2": -2.07, "RPBE-D3": -2.01, "HSE06-D3": -2.7, "ωB97M-V": -2.55}, "agreement": "The 5 functionals agree on the sign. They span 0.69 eV, or 27% of r²SCAN+rVV10's value.", "log10_of_the_desorption_rate_per_s": {"about": "Only an estimate, which takes the binding energy for the barrier. Its prefactor of 1e16 per second is assumed, and could be off by two or three powers of ten. Each 0.1 eV of error in the energy is about another, and r²SCAN+rVV10 mostly binds too strongly, so the true rate is probably higher, and may lie outside the range. A reaction may come first.", "150 °C": {"r²SCAN+rVV10": -14, "range_over_the_functionals": [-16, -8]}, "300 °C": {"r²SCAN+rVV10": -6, "range_over_the_functionals": [-8, -2]}}, "in_r²SCAN+rVV10": {"geometry": {"about": "A bond here is a distance within 0.4 Å of the sum of two covalent radii, or 0.3 Å with H.", "binding": "Its Ga is bonded to 1 O of the surface; 2 of its C are each bonded to 1 Y of the surface.", "bonds_to_the_surface": {"adsorbate Ga (which had bonds to 3 C) to surface O (which had bonds to 3 Y)": {"ang": [1.94], "bond_index_ICOBI": [0.55]}, "adsorbate C (which had bonds to 1 C, 2 H and 1 Ga) to surface Y (which had bonds to 5 O)": {"ang": [2.83, 2.87], "bond_index_ICOBI": [0.11, 0.11]}}, "height_of_its_lowest_C_over_the_outermost_O_ang": 1.35, "its_most_changed_bonds_free_and_adsorbed_ang": {"Ga–C": [[1.971, 2.06], [1.971, 2.058], [1.971, 1.975]], "C–H": [[1.092, 1.104], [1.096, 1.106], [1.092, 1.102], [1.096, 1.103]]}, "angles_free_and_adsorbed_deg": {"at its bonded Ga": [[119.9, 120.0, 120.0], [111.7, 112.2, 112.3]]}, "largest_move_in_the_slab_but_for_H_ang": {"O": 0.12}, "shortest_distance_to_its_periodic_images_ang": 8.44}, "parts_of_the_energy_eV": {"straining_the_slab": 0.26, "straining_the_adsorbate": 0.65, "joining_the_two_in_those_shapes": -3.42}, "rVV10's_term_within_the_whole_eV": -0.63, "bader_charges_e": {"net_on_the_adsorbate's_atoms": -0.16, "at_its_closest_bonds_before_and_after": {"adsorbate Ga (which had bonds to 3 C)": [1.26, 1.39], "surface O (which had bonds to 3 Y)": [-1.46, -1.44], "adsorbate C (which had bonds to 1 C, 2 H and 1 Ga)": [-0.36, -0.39], "surface Y (which had bonds to 5 O)": [2.17, 2.18]}}, "dipole_of_the_free_adsorbate_debye": 0.01, "shift_of_the_vacuum_level_on_adsorption_eV": 0.05, "other_relaxed_structures": [{"binding": "Its Ga is bonded to 1 O of the surface; 2 of its C are each bonded to 1 Y of the surface.", "closest_bonds": ["adsorbate Ga (which had bonds to 3 C) to surface O (which had bonds to 3 Y), 1.94 Å", "adsorbate C (which had bonds to 1 C, 2 H and 1 Ga) to surface Y (which had bonds to 5 O), 2.79 Å"], "energy_from_the_same_zero_eV": -2.43}], "structure": {"about": "In Å, from the slab's nearest atom, with z along the outward normal.", "cell_ang": [[14.966, 0.0, 0.0], [-7.483, 12.961, 0.0], [0.0, 0.0, 29.0]], "adsorbate": ["Ga 0.52 -0.45 1.82", "C -0.95 -3.10 1.88", "C 0.46 -2.50 1.87", "H -0.96 -4.18 2.06", "H -1.56 -2.63 2.66", "H -1.51 -2.93 0.95", "H 1.12 -3.08 1.19", "H 0.91 -2.69 2.85", "C -0.56 1.88 3.25", "C -0.77 0.37 3.07", "H -0.69 2.40 2.30", "H -1.27 2.31 3.96", "H 0.45 2.10 3.62", "H -0.71 -0.14 4.03", "H -1.79 0.18 2.70", "C 3.70 -0.50 1.69", "C 2.43 0.27 2.09", "H 3.60 -1.57 1.89", "H 3.92 -0.40 0.61", "H 4.59 -0.16 2.22", "H 2.53 1.34 1.84", "H 2.40 0.30 3.18"], "nearest_atoms_of_the_slab": ["O 0.00 0.00 0.00", "Y 0.12 -2.11 -0.91", "O -1.68 2.76 0.00", "O 2.25 -1.39 -1.10", "Y 1.96 0.91 -0.67", "Y 4.15 -2.58 -0.90", "O 1.80 3.06 -0.14", "O 5.59 -0.99 -1.46", "O 3.97 1.59 -1.31", "O -1.97 -1.58 -1.45", "Y 6.06 1.01 -0.53", "O 0.00 -4.29 -1.11", "Y -3.97 -2.21 -0.54", "O -3.71 -0.22 0.34", "O -3.40 -4.29 -1.30", "Y -1.78 -5.76 -0.70", "Y -0.10 4.19 -0.48", "Y -2.04 0.69 -0.73", "Y 1.66 -5.83 -0.93", "O 7.65 -0.19 0.35", "O -0.05 -6.94 -0.12", "Y 3.87 3.85 -0.48", "O 5.98 -3.51 -0.12", "O 3.63 -4.81 -1.02"]}}, "orbital_levels_from_the_vacuum_eV": {"about": "A thin slab's edges differ from a thick crystal's, and may be those of either face. An empty level within 1.2 eV of the vacuum is left out.", "r²SCAN+rVV10": {"clean_slab_over_the_whole_zone": {"highest_filled": -5.7, "lowest_empty": -2.19}, "free_adsorbate": {"highest_filled": -5.84}, "with_the_adsorbate_on_the_mesh": {"highest_filled": -5.68, "lowest_empty": -2.19, "shares_of_those_on_the_adsorbate": [0.76, 0.02]}}, "HSE06": {"clean_slab_over_the_whole_zone": {"highest_filled": -6.37, "lowest_empty": -1.99}, "free_adsorbate": {"highest_filled": -6.43}, "with_the_adsorbate_on_the_mesh": {"highest_filled": -6.25, "lowest_empty": -2.0, "shares_of_those_on_the_adsorbate": [0.86, 0.02]}}}, "runs_below": "They are those on the slab with its adsorbate, and any that ran out of memory. The references' had like inputs, and are left out with their warnings. The first steps were stopped after six on purpose, which the DFT code can call a failure.", "run_times": ["relaxations with a learned potential, and not DFT (142 atoms): 34 s on one shared H100.", "search for poses with the learned potential PET-MAD-S 1.6.0 and D3 (142 atoms): 2,041 s on 16 vCPUs (AMD EPYC).", "r²SCAN+rVV10 first steps from several poses in the DFT code, 3 runs (142 atoms): 433 to 751 s each on 8 vCPUs (AMD EPYC, Intel Xeon).", "r²SCAN+rVV10 relaxation, 2 runs (142 atoms): 304 to 1,275 s each on 8 vCPUs (AMD EPYC, Intel Xeon).", "r²SCAN+rVV10 single point, 2 runs (142 atoms): 279 to 791 s each on 16 vCPUs (Intel Xeon).", "rev-vdW-DF2 and RPBE single points (142 atoms): 370 s on 8 vCPUs (Intel Xeon).", "HSE06 single point (142 atoms): 934 s on 8 vCPUs (AMD EPYC).", "run in the DFT code that needed more memory: 297 s on 8 vCPUs (AMD EPYC).", "ωB97M-V single point (142 atoms): 2,942 s on 16 vCPUs (Intel Xeon)."]}